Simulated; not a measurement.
{"fragment": "NiCl", "formula": "NiCl", "covered_by": "Cl*, 6 in the cell, or 5.7 a nm²", "face": "δ-Ni₂Si(100)", "about": "Part of a network of reactions for the thermal atomic layer deposition of Ni2Si on itself. The slab was cut from the crystal at rev-vdW-DF2's lattice (a = 5.016, b = 3.715, c = 7.040 Å), and is 6.9 Å thick, with its lowest 44% of atoms held and Ni outermost. In rev-vdW-DF2 it had the lowest surface energy, by only 1 to 3%, of 57 endings of 9 low-index faces that aren't polar, each in its smallest cell, at chemical potentials midway between those of the film's equilibria with its two neighbouring solids. In rev-vdW-DF2's tests of this slab with Cl, CO and an adatom, a finer k-mesh than the energies' moved an energy of adsorption by up to 0.007 eV (0.5%), a wider cell (where the site was the same) by 0.009 eV (0.7%), and more held layers by 0.07 eV (5.0%), where the percentages are of those energies' mean size. The film is taken to be this form of the crystal, though it may grow in another, or be amorphous.", "method": "Plane-wave PAW DFT in our DFT code. rev-vdW-DF2 made the structures and vibrations, from starts that learned potentials proposed, and r²SCAN+rVV10, optB88-vdW and RPBE are single points on those structures. optB88-vdW is close kin to rev-vdW-DF2, so their agreement shows little. RPBE has no dispersion, so it binds large fragments too weakly, to the slab and to each other. A star marks what is adsorbed. Energies are electronic, with no zero-point energy unless they say so. PET-MAD ran with D3 dispersion. The slab is Ni48Si24, with its lowest 32 atoms held, in a cell of 1.05 nm² by 22.5 Å, with a dipole correction. Its k-mesh is 2×2 shifted for structures and 3×3 for energies, which are extrapolated from a Gaussian smearing of 0.2 eV. Each energy had a search for lower electronic states. rev-vdW-DF2's also tested for a magnet, and the other methods have spin only where it found one. In a bond or a structure the slab's atoms are marked (s) and the layer's (l), and z is from the slab's highest atom under the layer alone. Atoms count as bonded within 1.22 times the sum of their covalent radii plus 0.1 Å, and hollows of different stacking aren't told apart. Wavenumbers are with the slab held still, so by the reduced mass the stretch of a bond to one of its atoms is too low, by up to about half where that atom is much the lighter. The layer is held still too, so the stretch of a heavy atom's bond to one of its light atoms can be several times too low. The layer's copies are spectators, and whatever the equation names is added to them. Every structure has that same count, which stay whole on the slab but are arranged anew, and its energy is taken against the layer alone, as its own search arranged it, which needn't be the lowest way. What is added can squeeze the spectators into the rest of a small cell, which can cost more than on a wide face at this coverage. Only a metal atom that is added, bare or in a complex, may bond to spectators, and not if one of its ligands is their like. Any other bond to one counts as another species, and so as another step. Whether such a layer would form, or last at a process's temperature, isn't tested here.", "the_layer_alone_in_rev-vdW-DF2": {"copies_by_their_bonds": {"Cl to 2 Ni": 4, "Cl to 1 Ni and 1 Si": 2}}, "known_errors": ["Against 9 binding energies of H, O and small molecules on Ru, Rh and Ir, derived from measurements, the mean absolute error was 0.33 eV (29% of the mean size) in rev-vdW-DF2, 0.49 (43%) in r²SCAN+rVV10, 0.33 (29%) in optB88-vdW and 0.29 (25%) in RPBE. In rev-vdW-DF2, all of them were too strong. RPBE's error is mostly that of NH₃ and two alkanes, which it binds too weakly or not at all. In rev-vdW-DF2, 7 differences between them of over 0.2 eV (0.61 on average) were 25% off, and 100% had the right sign. So rev-vdW-DF2 missed our pass mark (0.2 eV and 25%, with differences under 50% off and 85% right in sign). Trends between faces are barely tested. No measured case had a halogen, a precursor or a large ligand, or was on Mo or a compound.", "In all 26 whole reactions that were checked against tabulated enthalpies (of metal halides, carbonyls and RuO₄), all four methods put the way from the gaseous precursor to the film too far uphill, by a mean 1.6 to 1.9 eV a molecule (47% to 57% of the mean size). Their spread doesn't show this error, and how it's shared among the steps is unknown.", "That check is of clean faces. Among spectators only two values were checked, water's binding among O on Ru and CO's barrier to burning among O on Rh (with 0.44 of a layer, against the measured 0.5), and the mean absolute error was 0.18 eV (20% of the mean size) in rev-vdW-DF2, 0.33 (37%) in r²SCAN+rVV10, 0.18 (21%) in optB88-vdW and 0.27 (30%) in RPBE. These are too few for a pass.", "A lower arrangement may exist. A fragment that is no step's reactant has seldom had such a start.", "Of 161 random states and tops on covered faces, a search twice as long from another seed found one lower by over 0.1 eV for 29 (18%), by 1.12 eV at most, and only a higher one for 25. It found one for 1 of the 2 that had none.", "In 14 random cases with no spin in the narrower cells, VASP's r²SCAN+rVV10 gave the saddles' heights over their two ends within 0.008 eV of this program's on average (1.0% of their mean size), and 0.04 eV at worst."], "search": "The learned potential PET-MAD relaxed 64 starts, and then 32 changes to the lowest. Some were set aside, as it bonded to a spectator (42 starts). Another learned potential relaxed the lowest again. DFT relaxed 3 of the proposed structures.", "reaction": "Ni(solid) + HCl(g) → NiCl* + 0.5 H2(g)", "its_energy_eV": {"covered": {"rev-vdW-DF2": -1.01, "r²SCAN+rVV10": -1.11, "optB88-vdW": -1.05, "RPBE": -0.56, "range": "0.55 eV, 59% of their mean size (0.10 eV without RPBE)", "signs": "agree"}, "clean": {"rev-vdW-DF2": -1.35, "r²SCAN+rVV10": -1.45, "optB88-vdW": -1.34, "RPBE": -1.02}}, "rise_from_the_clean_face_eV": {"rev-vdW-DF2": 0.33, "r²SCAN+rVV10": 0.34, "optB88-vdW": 0.29, "RPBE": 0.46, "range": "0.17 eV, 48% of their mean size (0.05 eV without RPBE)", "signs": "agree"}, "in_rev-vdW-DF2": {"bonded": "Ni to 4 Ni and 2 Si; Cl to 1 Ni", "bonded_on_the_clean_face": "Ni to 2 Ni and 2 Si; Cl to 2 Ni", "bonds_to_the_slab_Å": {"Ni1–Si(s)": [2.3, 2.3], "Ni1–Ni(s)": [2.49, 2.56, 2.66, 2.68], "Cl2–Ni(s)": [2.33]}, "own_bonds_Å": {"Ni1–Cl2": 2.21}, "bader_charge_e": -0.32, "bader_charges_e": {"Ni1": 0.13, "Cl2": -0.45}, "work_function_eV": {"the_layer_alone": 5.86, "with_it": 5.91}, "wavenumbers_cm-1": "62 105 152 175 182 300", "to_the_nearest_spectators_Å": ["Ni1–Cl(l) 3.27", "Ni1–Cl(l) 3.32", "Cl2–Cl(l) 3.38"], "structure_Å": "Ni1 0.00 0.00 0.34; Cl2 1.65 0.24 1.79; Ni(s) -0.57 -0.55 -2.03; Ni(s) 1.18 1.29 -1.54; Si(s) -1.02 1.73 -0.80; Si(s) 1.74 -0.89 -0.88; Ni(s) -2.52 0.01 -0.52; Ni(s) 0.13 -2.51 -0.58; Ni(s) 3.11 0.78 0.06; Cl(l) -2.97 -0.55 1.59; Cl(l) -0.34 -3.08 1.53; Cl(l) 4.54 1.95 1.46"}, "notes_on_the_results": {"doubts": ["In rev-vdW-DF2 1 of 3 starts of NiCl* didn't stay as they were. The lowest of those bonded to a spectator, or changed or pushed off one, 0.09 eV above the given state."]}, "run_times": ["a search for a fragment's layers with the learned potential PET-MAD (86 atoms): 2,637 s on 16 vCPUs (AMD EPYC).", "anneals by molecular dynamics, and relaxations with a learned potential, and not DFT (78 atoms): 63 s on one shared H100.", "relaxations with a learned potential, and not DFT, 2 runs (78 to 80 atoms): 1 s each on one shared H100.", "rev-vdW-DF2 relaxation of a slab in our DFT code, 7 runs (78 to 80 atoms): 54 to 157 s each on 16 vCPUs (AMD EPYC, Intel Xeon).", "rev-vdW-DF2 single point on a slab in our DFT code, with a search for lower electronic states, 4 runs (78 to 80 atoms): 32 to 355 s each on 16 vCPUs (AMD EPYC, Intel Xeon).", "a search for a fragment's poses with the learned potential PET-MAD (74 atoms): 105 s on 16 vCPUs (AMD EPYC).", "a search for a fragment's poses among spectators with the learned potential PET-MAD (80 atoms): 200 s on 16 vCPUs (Intel Xeon).", "r²SCAN+rVV10 single point on a slab in our DFT code, with a search for lower electronic states, 2 runs (78 to 80 atoms): 149 to 183 s each on 16 vCPUs (AMD EPYC).", "optB88-vdW single point on a slab in our DFT code, with a search for lower electronic states, 2 runs (78 to 80 atoms): 41 to 66 s each on 16 vCPUs (AMD EPYC, Intel Xeon).", "RPBE single point on a slab in our DFT code, with a search for lower electronic states, 2 runs (78 to 80 atoms): 33 to 54 s each on 16 vCPUs (AMD EPYC).", "rev-vdW-DF2 force constants of an adsorbate by finite differences in our DFT code (80 atoms): 159 s on 16 vCPUs (AMD EPYC)."]}